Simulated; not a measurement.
{"title": "Selective deposition: binding and first reactions of Mo(cht)(CO)₃ [tricarbonyl(cycloheptatriene)molybdenum] on amorphous TiO₂ with 4.1 OH per nm²", "notation": "A star marks what is bound to the surface. ·H marks a molecule or ligand that has taken up a hydrogen. cht is cycloheptatriene and CO is carbonyl.", "series": [{"series": "Selective deposition: Mo(cht)(CO)₃ [tricarbonyl(cycloheptatriene)molybdenum] on each surface", "what_changes": "the surface"}, {"series": "Selective deposition: each precursor on amorphous TiO₂ with 4.1 OH per nm²", "what_changes": "the precursor"}], "method": {"slab": "The slab is a free film of fixed area, which a learned potential quenched from the melt and r²SCAN+rVV10 relaxed. Its lower part is held, and its back is bare. r²SCAN+rVV10 chose the places of three split water molecules on top, and found none of the potential's annealed forms lower. For this record DFT relaxed all but the 47 held atoms of the slab's 117 (Ti₃₆H₆O₇₅), in a periodic cell of 13.00 by 13.00 Å at 120° (1.46 nm²) that is 32.5 Å high.", "dft": "Plane-wave PAW DFT, with a cutoff of 540 eV (around which the plane waves fade out), the Γ point alone, Gaussian smearing of 0.01 eV and a dipole correction. Each gas is one molecule in a box, at the same cutoff. Structures were converged on r²SCAN+rVV10's own forces, to 0.03 eV/Å unless a doubt says otherwise, by our optimiser, in which a learned potential only chooses the next point. Each energy is then a single point with a search for lower electronic states, magnetic ones included. The values in HSE06-D3(BJ), optB88-vdW, rev-vdW-DF2 and ωB97M-V are such single points on r²SCAN+rVV10's structures, and not those methods' own minima or saddles. ωB97M-V was run only where r²SCAN+rVV10 gives the slab a gap of over 1.2 eV in all the states concerned.", "search_for_poses": "Poses of the whole molecule were proposed by the learned potential PET-MAD-S 1.6.0 and another learned potential, from 240 starts and by brief heating. DFT relaxed 7 of the lowest. The bound state is the lowest that stayed whole, of those and of the reactions' own starts, and a lower one may exist.", "search_for_reactions": "The sorts of reaction were chosen by rule, from the molecule's groups and the face's sites. Each was searched with the potential PET-MAD (PET-MAD-S 1.6, learned from r²SCAN without spin), with D3(BJ) added, from many docked starts at a few sites of each kind and from the lowest poses, by climbing from half-made bonds and by driving them. A second search with a learned potential proposed further paths. DFT followed the likeliest paths of the likeliest sorts, going by their tops and by how firmly their products are held. A product is its own path's, and a lower one may lie at another site. A saddle has a negative curvature in DFT, and was followed down on both sides. No barrier was searched for between the gas, the bound state and a path's own start. A lower path, or another reaction altogether, may exist.", "warnings": "The optimiser's points go through the program's interface for dynamics, which can warn of a trajectory's energy whenever the search jumps to an unrelated structure. A real change of electronic state at a given structure shows against its single point, and is then listed as a doubt.", "states": "All of these are r²SCAN+rVV10's, unless a key names another method. An atom's number is its place in the cell, and a bonded neighbour is any atom within about 1.3 times the sum of the covalent radii, which at a saddle can be a mere contact. Energies count from the surface before the step, with any arriving gas far away. An imaginary wavenumber is from DFT's curvature along a direction that the optimiser's model gave, so its size is a lower limit. A slab's gap and edges are those of the whole thin slab at its k-points, surface states and underside included, so they aren't the material's own. Where a molecule has no bound empty level, its LUMO is a state of its box. The dipole is the whole cell's, and is positive where its positive end is on top. Lists of vibrations hold the other atoms still, and so can give a smaller imaginary one. Positions are those of the molecule and the atoms that hold it, with the vacuum along +z."}, "known_errors": ["This method's transition states missed our check against measurements: r²SCAN+rVV10 put 18 of 19, mostly of small molecules on silicon and metals, lower against the gas than experiments do, and was off by 0.38 eV on average (76% of their mean size, or 3.7 decades in a rate at 250 °C), and rev-vdW-DF2 by 0.30 eV (59%). A second check judged r²SCAN+rVV10's mean errors by pass marks that we fixed beforehand. Its measurements are mostly of small molecules, and its desorptions mostly of weakly bound ones, near 200 K. The 55 free-energy barriers to desorption from metals were 22% off, mostly too high, which passes, but is no better than guessing one value for all (rev-vdW-DF2 was 30% off, mostly too low, and misses). Without Au and Ag r²SCAN+rVV10's error is 32%, which would miss. The 31 on bare oxides and graphite were 18% off, which passes (rev-vdW-DF2 was 29% off, and misses). The 20 prefactors of desorption were 1.5 decades off, mostly too high, which only just passes, but is no better than guessing one value for all. The 16 free-energy barriers to a first reaction on metals were 26% off, mostly too low, which misses (rev-vdW-DF2 was 26% off, mostly too low, and misses). The 14 free-energy barriers to a layer's decomposition on metals were 51% off, mostly too high, which misses, and is no better than guessing one value for all (rev-vdW-DF2 was 50% off, and misses). The worst was four times too high, in a perfect layer that left its fragments no free site, and 3 more layers gave no value. The 10 chances that a precursor reacts at a collision were 4.2 decades off, too high in 8, which misses, and is no better than guessing one value for all (rev-vdW-DF2 was 4.0 decades off, too high in 8, and misses). About half of those references are our estimates from the dose that saturates a face, whereas the calculation is for its best site. The 12 chances that H₂ or CH₄ reacts at a collision with a metal were 1.6 decades off, too high in 12, which passes (rev-vdW-DF2 was 1.0 decades off, too high in 10, and passes). The 43 full layers' densities were 27% off, which misses. On metals the outcome was right for 42 of 43 molecules that react on heating, and 18 of 27 that leave whole, which misses. Another 5 of its slowest cases hadn't ended. No rate was checked for a precursor of Mo, Ru or Hf, on a native oxide, or for any precursor on a layer.", "In r²SCAN+rVV10, 39 bound states moved by 0.02 eV on average (1% of the binding), and by 0.2 eV at most. The tops of 34 fastest reactions moved by 0.11 eV (11% of the barrier): four were lower by 0.1 to 0.5 eV, and three were higher, the worst by 0.8 and 1.2 eV. Once a slower reaction's top fell by 0.5 eV, which made it the fastest. Both searches share their potentials and their rules for sites, so they can miss the same path.", "Outside the rates, energies are electronic ones, extrapolated to no smearing, with no zero-point, thermal or entropy terms and no spin–orbit coupling. They hold for this slab and coverage, and the slab's size wasn't varied for this case.", "The face is one ideal slab, without steps, defects or impurities other than any that its description names, and it carries one such molecule in each cell.", "These are calculated steps on ideal slabs, and no forecast of whether or where a film grows, even where the methods agree. A rule that we built on such steps called 22 of 50 published cases of selective deposition rightly (44%), where always saying “no selectivity” gets 25."], "doubts": ["The loss of its triene wasn't among the sorts that were searched, and might be faster than any that is given."], "binding": {"value": {"quantity": "adsorption energy, which is negative where it binds. With its sign turned it's the barrier to desorption, if none lies in the way of adsorption", "eV": {"r²SCAN+rVV10": -1.1, "HSE06-D3(BJ)": -1.25, "optB88-vdW": -1.19, "rev-vdW-DF2": -0.88, "ωB97M-V": -1.1}, "agreement": "The slab's 5 methods with dispersion agree on the sign, and span 0.37 eV, or 34% of r²SCAN+rVV10's value."}, "relaxed_poses_above_the_lowest_in_r²SCAN+rVV10_eV": "0.00, 0.02, 0.02, 0.09, 0.13, 0.13, 0.63. These are the relaxations' own energies, before any search for a lower magnetic state.", "held_by": "1 bond between its O and the face's Ti", "shortest_distances_Å": {"its O to the face's Ti": 2.25}, "states": {"the surface alone": {"bonded_neighbours_Å": {"Ti100": "O11 1.80, O115 1.81, O89 1.87, O71 1.91, O50 2.20"}, "bader_charges_e": {"Ti100": 2.33}, "gap_eV": {"r²SCAN+rVV10": 3.22, "HSE06-D3(BJ)": 4.4}, "band_edges_from_the_vacuum_eV": {"r²SCAN+rVV10": {"highest_filled": -7.81, "lowest_empty": -4.6}, "HSE06-D3(BJ)": {"highest_filled": -8.55, "lowest_empty": -4.15}}, "dipole_e_Å": 0.3}, "the free molecule": {"bonded_neighbours_Å": {"Mo118": "9 C at 1.97 to 2.45", "C136": "O137 1.15, Mo118 1.97", "O137": "C136 1.15"}, "bader_charges_e": {"Mo118": 1.34, "C136": 0.84, "O137": -1.2}, "homo_lumo_gap_eV": {"r²SCAN+rVV10": 2.43, "HSE06-D3(BJ)": 3.2}}, "the bound molecule": {"bonded_neighbours_Å": {"Ti100": "O115 1.81, O11 1.84, O89 1.88, O71 1.93, O50 2.20, O137 2.25", "Mo118": "9 C at 1.92 to 2.48", "C136": "O137 1.18, Mo118 1.92", "O137": "C136 1.18, Ti100 2.25"}, "bader_charges_e": {"Ti100": 2.37, "Mo118": 1.37, "C136": 0.75, "O137": -1.27, "sum over the atoms from the gas": 0.03}, "gap_eV": {"r²SCAN+rVV10": 1.47, "HSE06-D3(BJ)": 2.3}, "dipole_e_Å": 0.72}}, "vibrations": {"method": "r²SCAN+rVV10, harmonic, with imaginary wavenumbers written as negative", "moving_atoms": "C10H8MoO3", "zero_point_energy_less_the_reactants_eV": 0.03, "wavenumbers_per_cm": [3193, 3168, 3167, 3163, 3151, 3134, 3095, 2985, 2038, 1993, 1849, 1568, 1545, 1498, 1470, 1466, 1427, 1381, 1332, 1259, 1251, 1228, 1203, 1093, 1013, 1009, 984, 976, 946, 934, 903, 890, 852, 813, 792, 714, 633, 608, 603, 577, 543, 506, 501, 490, 461, 455, 446, 428, 427, 371, 279, 259, 238, 180, 168, 134, 101, 97, 79, 67, 63, 52, 44, 41, 25, 17]}, "positions_Å": "O11 -1.15 9.11 13.96; O50 0.44 6.88 13.79; O71 -1.72 6.89 15.56; O89 1.37 9.00 15.22; Ti100 -0.33 8.22 15.35; O115 -0.84 9.15 16.82; Mo118 0.75 4.17 18.28; C119 2.38 2.59 20.19; C120 0.93 2.31 19.91; C121 0.43 1.86 18.71; C122 1.05 1.99 17.41; C123 2.19 2.73 17.07; C124 2.98 3.57 17.91; C125 2.90 3.68 19.29; H126 2.48 2.92 21.23; H127 2.98 1.68 20.09; H128 0.25 2.26 20.76; H129 -0.58 1.48 18.70; H130 0.52 1.52 16.59; H131 2.43 2.76 16.02; H132 3.62 4.28 17.39; H133 3.47 4.49 19.74; C134 -1.19 4.33 17.90; O135 -2.31 4.48 17.67; C136 0.86 5.73 17.17; O137 0.86 6.71 16.52; C138 0.53 5.39 19.83; O139 0.45 6.07 20.75"}, "reactions": [{"sort": "addition of the face's O–H to its cht ligand and its Mo", "equation": "O–H* + Mo(cht)(CO)₃ → O–Mo(CO)₃(cht·H)*", "reacting_bonds": {"where_the_path's_search_began": "at an OH bonded to one Ti, with that group's own hydrogen", "bonds_to_form": ["H110–C120", "Mo118–O109"], "bonds_to_break": ["O109–H110"], "bonds_free_to_break_or_stay": ["Mo118–C120"]}, "outcome": "Two saddles were found on the path.", "values": [{"quantity": "barrier, from the bound molecule to the highest saddle", "eV": {"r²SCAN+rVV10": 0.73, "HSE06-D3(BJ)": 0.98, "optB88-vdW": 0.76, "rev-vdW-DF2": 0.71, "ωB97M-V": 1.12}, "agreement": "The slab's 5 methods with dispersion span 0.41 eV, or 56% of r²SCAN+rVV10's value."}, {"quantity": "energy of the highest saddle, from the reactants apart", "eV": {"r²SCAN+rVV10": -0.37, "HSE06-D3(BJ)": -0.27, "optB88-vdW": -0.43, "rev-vdW-DF2": -0.17, "ωB97M-V": 0.02}, "agreement": "The slab's 5 methods with dispersion lie on both sides of zero, and span 0.45 eV, or 122% of r²SCAN+rVV10's value."}, {"quantity": "reaction energy with all the products on the surface, from the reactants apart", "eV": {"r²SCAN+rVV10": -1.0, "HSE06-D3(BJ)": -1.01, "optB88-vdW": -1.09, "rev-vdW-DF2": -0.77, "ωB97M-V": -1.03}, "agreement": "The slab's 5 methods with dispersion agree on the sign, and span 0.32 eV, or 32% of r²SCAN+rVV10's value."}], "states": [{"state": "the path's start", "is": "a minimum", "energy_eV": -0.95, "lengths_Å": {"H110–C120": 3.43, "Mo118–O109": 4.41, "O109–H110": 0.97, "Mo118–C120": 2.5}, "bonded_neighbours_Å": {"O109": "H110 0.97, Ti67 1.81", "H110": "O109 0.97", "Mo118": "9 C at 1.93 to 2.50", "C120": "H128 1.08, C121 1.38, C119 1.51, Mo118 2.50"}, "bader_charges_e": {"O109": -1.15, "H110": 0.61, "Mo118": 1.35, "C120": -0.1, "sum over the atoms from the gas": 0.03}, "gap_eV": {"r²SCAN+rVV10": 1.27, "HSE06-D3(BJ)": 2.13}, "dipole_e_Å": 0.61, "other_bonds_since_the_reactants": "Ti100–O139 formed"}, {"state": "saddle 1", "is": "a saddle", "energy_eV": -0.45, "lengths_Å": {"H110–C120": 2.37, "Mo118–O109": 2.88, "O109–H110": 0.97, "Mo118–C120": 3.18}, "angles_deg": {"O109–H110–C120": 132, "Mo118–C120–H110": 67, "H110–O109–Mo118": 97, "C120–Mo118–O109": 61}, "imaginary_wavenumber_per_cm": 67, "bonded_neighbours_Å": {"O109": "H110 0.97, Ti67 1.83", "H110": "O109 0.97", "Mo118": "C136 1.92, C138 1.93, C134 2.02, C124 2.31, C123 2.33, C125 2.41, C122 2.42", "C120": "H128 1.09, C121 1.35, C119 1.49"}, "bader_charges_e": {"O109": -1.19, "H110": 0.6, "Mo118": 1.4, "C120": -0.05, "sum over the atoms from the gas": 0.04}, "gap_eV": {"r²SCAN+rVV10": 1.25, "HSE06-D3(BJ)": 2.03}, "dipole_e_Å": 0.71, "other_bonds_since_the_reactants": "Ti100–O139 formed, and Mo118–C121 parted"}, {"state": "intermediate 1", "is": "a minimum", "energy_eV": -0.72, "lengths_Å": {"H110–C120": 2.01, "Mo118–O109": 2.28, "O109–H110": 0.98, "Mo118–C120": 3.53}, "other_bonds_since_the_reactants": "Ti100–O139 formed, and Mo118–C121 parted"}, {"state": "saddle 2", "is": "a saddle", "energy_eV": -0.37, "lengths_Å": {"H110–C120": 1.33, "Mo118–O109": 2.16, "O109–H110": 1.26, "Mo118–C120": 3.31}, "angles_deg": {"O109–H110–C120": 155, "Mo118–C120–H110": 53, "H110–O109–Mo118": 102, "C120–Mo118–O109": 50}, "imaginary_wavenumber_per_cm": 1055, "bonded_neighbours_Å": {"O109": "H110 1.26, Ti67 1.81, Mo118 2.16", "H110": "O109 1.26, C120 1.33", "Mo118": "C138 1.93, C136 1.97, C134 2.03, C123 2.29, C124 2.32, C125 2.46, C122 2.51, O109 2.16", "C120": "H128 1.09, H110 1.33, C121 1.40, C119 1.51"}, "bader_charges_e": {"O109": -1.14, "H110": 0.4, "Mo118": 1.53, "C120": -0.12, "sum over the atoms from the gas": 0.23}, "gap_eV": {"r²SCAN+rVV10": 1.6, "HSE06-D3(BJ)": 2.46}, "dipole_e_Å": 0.97, "other_bonds_since_the_reactants": "Ti100–O139 formed, and Mo118–C121 parted"}, {"state": "the path's end", "is": "a minimum", "energy_eV": -1.0, "lengths_Å": {"H110–C120": 1.09, "Mo118–O109": 2.1, "O109–H110": 2.21, "Mo118–C120": 3.17}, "bonded_neighbours_Å": {"O109": "Ti67 1.74, Mo118 2.10", "H110": "C120 1.09", "Mo118": "8 C at 1.98 to 2.56, O109 2.10", "C120": "H110 1.09, H128 1.10, C121 1.49, C119 1.52"}, "bader_charges_e": {"O109": -1.09, "H110": 0.08, "Mo118": 1.6, "C120": 0.07, "sum over the atoms from the gas": 0.65}, "gap_eV": {"r²SCAN+rVV10": 1.95, "HSE06-D3(BJ)": 2.84}, "dipole_e_Å": 1.21}], "vibrations_at_its_top": {"method": "r²SCAN+rVV10, harmonic, with imaginary wavenumbers written as negative", "moving_atoms": "C10H9MoO4", "zero_point_energy_less_the_reactants_eV": -0.07, "wavenumbers_per_cm": [3174, 3153, 3148, 3131, 3127, 3115, 3111, 2986, 2060, 1990, 1877, 1589, 1543, 1502, 1475, 1458, 1427, 1392, 1383, 1341, 1270, 1245, 1233, 1182, 1133, 1108, 1031, 995, 975, 965, 950, 922, 907, 894, 846, 809, 791, 767, 716, 632, 615, 603, 554, 547, 534, 517, 483, 477, 471, 446, 432, 413, 400, 382, 315, 250, 227, 217, 183, 167, 144, 127, 106, 91, 78, 73, 66, 54, 34, 30, 24, -1067]}, "positions_Å": {"saddle 2": "Ti67 4.99 7.52 16.13; Ti100 -0.25 8.20 15.39; O109 4.77 6.57 17.66; H110 5.54 5.73 18.20; Mo118 2.97 6.35 18.83; C119 4.90 3.66 18.38; C120 5.83 4.69 18.98; C121 5.51 5.37 20.16; C122 4.28 5.53 20.81; C123 3.01 4.90 20.60; C124 2.61 4.15 19.46; C125 3.42 3.97 18.35; H126 5.23 3.46 17.37; H127 5.01 2.72 18.94; H128 6.89 4.52 18.80; H129 6.31 5.98 20.58; H130 4.30 6.18 21.68; H131 2.29 5.01 21.40; H132 1.56 3.86 19.42; H133 2.91 3.59 17.46; C134 3.20 8.33 19.22; O135 3.29 9.43 19.51; C136 1.23 6.72 19.67; O137 0.19 6.99 20.09; C138 1.78 6.46 17.31; O139 0.95 6.45 16.48", "the path's end": "Ti67 4.98 7.56 16.14; O109 4.78 6.58 17.56; H110 6.26 5.11 18.30; Mo118 3.20 5.94 18.80; C119 5.16 3.26 18.30; C120 5.93 4.35 19.02; C121 5.17 5.01 20.12; C122 3.95 4.68 20.68; C123 2.80 4.07 20.07; C124 2.69 3.63 18.72; C125 3.77 3.63 17.86; H126 5.74 2.95 17.44; H127 5.07 2.40 18.97; H128 6.85 3.94 19.46; H129 5.75 5.71 20.71; H130 3.73 5.13 21.65; H131 1.92 3.96 20.70; H132 1.69 3.45 18.34; H133 3.55 3.52 16.80; C134 3.53 7.80 19.50; O135 3.73 8.84 19.93; C136 1.49 6.31 19.71; O137 0.48 6.60 20.20; C138 1.94 6.30 17.32; O139 1.09 6.41 16.54"}}, {"sort": "loss of its CO to the gas", "equation": "Mo(cht)(CO)₃ → Mo(cht)(CO)₂* + CO", "reacting_bonds": {"where_the_path's_search_began": "at an OH bonded to one Ti", "bonds_to_form": ["Mo118–O109"], "bonds_to_break": ["Mo118–C134"]}, "outcome": "One saddle was found on the path.", "values": [{"quantity": "barrier, from the bound molecule to the highest saddle", "eV": {"r²SCAN+rVV10": 1.6, "HSE06-D3(BJ)": 1.73, "optB88-vdW": 1.66, "rev-vdW-DF2": 1.63}, "agreement": "The slab's 4 methods with dispersion span 0.13 eV, or 8% of r²SCAN+rVV10's value."}, {"quantity": "energy of the highest saddle, from the reactants apart", "eV": {"r²SCAN+rVV10": 0.5, "HSE06-D3(BJ)": 0.48, "optB88-vdW": 0.47, "rev-vdW-DF2": 0.74}, "agreement": "The slab's 4 methods with dispersion agree on the sign, and span 0.27 eV, or 54% of r²SCAN+rVV10's value."}, {"quantity": "reaction energy with all the products on the surface, from the reactants apart", "eV": {"r²SCAN+rVV10": 0.06, "HSE06-D3(BJ)": -0.04, "optB88-vdW": 0.04, "rev-vdW-DF2": 0.33}, "agreement": "The slab's 4 methods with dispersion disagree on the sign, and span 0.37 eV, about a value near zero."}, {"quantity": "reaction energy with the by-product in the gas, from the reactants apart", "eV": {"r²SCAN+rVV10": 0.29, "HSE06-D3(BJ)": 0.18, "optB88-vdW": 0.28, "rev-vdW-DF2": 0.51}, "agreement": "The slab's 4 methods with dispersion agree on the sign, and span 0.33 eV, or 114% of r²SCAN+rVV10's value."}, {"quantity": "desorption energy of the by-product, which includes the surface's relaxation afterwards, with no barrier searched for", "eV": {"r²SCAN+rVV10": 0.23, "HSE06-D3(BJ)": 0.22, "optB88-vdW": 0.24, "rev-vdW-DF2": 0.18}, "agreement": "The slab's 4 methods with dispersion agree on the sign, and span 0.06 eV, or 26% of r²SCAN+rVV10's value."}], "states": [{"state": "the saddle", "is": "a saddle", "energy_eV": 0.5, "lengths_Å": {"Mo118–O109": 2.42, "Mo118–C134": 2.75}, "angles_deg": {"C134–Mo118–O109": 65}, "imaginary_wavenumber_per_cm": 131, "bonded_neighbours_Å": {"O109": "H110 0.97, Ti67 1.86, Mo118 2.42", "Mo118": "8 C at 1.88 to 2.62, O109 2.42", "C134": "O135 1.13"}, "bader_charges_e": {"O109": -1.22, "Mo118": 1.44, "C134": 1.08}, "gap_eV": {"r²SCAN+rVV10": 0.8, "HSE06-D3(BJ)": 1.54}, "dipole_e_Å": 0.93, "other_bonds_since_the_reactants": "Ti100–O137 formed"}, {"state": "the path's end", "is": "a minimum", "energy_eV": 0.06, "lengths_Å": {"Mo118–O109": 2.24, "Mo118–C134": 4.08}, "bonded_neighbours_Å": {"O109": "H110 0.97, Ti67 1.88, Mo118 2.24", "Mo118": "8 C at 1.87 to 2.57, O109 2.24", "C134": "O135 1.12"}, "bader_charges_e": {"O109": -1.24, "Mo118": 1.44, "C134": 1.2}, "gap_eV": {"r²SCAN+rVV10": 0.84, "HSE06-D3(BJ)": 1.72}, "dipole_e_Å": 0.93, "other_bonds_since_the_reactants": "Ti100–O137 formed"}, {"state": "the surface after the step", "is": "a minimum", "lengths_Å": {"Mo118–O109": 2.23}, "bonded_neighbours_Å": {"O109": "H110 0.98, Ti67 1.88, Mo118 2.23", "Mo118": "8 C at 1.87 to 2.57, O109 2.23"}, "bader_charges_e": {"O109": -1.23, "Mo118": 1.43}, "gap_eV": {"r²SCAN+rVV10": 0.85, "HSE06-D3(BJ)": 1.74}, "band_edges_from_the_vacuum_eV": {"r²SCAN+rVV10": {"highest_filled": -4.67, "lowest_empty": -3.82}, "HSE06-D3(BJ)": {"highest_filled": -5.13, "lowest_empty": -3.39}}, "dipole_e_Å": 0.9, "other_bonds_since_the_reactants": "Ti100–O137 formed"}]}], "rates": {"about": "Rates are by transition-state theory, from each named method's energies on r²SCAN+rVV10's structures, with a value for each temperature. The spread is the range of the methods' logarithms. rev-vdW-DF2 and optB88-vdW are close kin, so their agreement shows little. Gases are ideal, with their translation, rigid rotation, symmetry number and spin. Calculated vibrations are r²SCAN+rVV10's harmonic ones, of the whole molecule and of the surface's light atoms that it engages. A small imaginary one counts as real, and any under 50 cm⁻¹ is raised to that. Estimated vibrations come from a rule of ours, which turns a gas's rigid motions into soft vibrations and is fitted to calculated ones, so their prefactors are only typical ones. On 919 calculated states, most of them outside that fit, it misses the free energy's thermal part by 12% on average (about 13-fold in a rate at 280 °C), and by far more with bulky ligands, so it's shifted to match a like calculated state where there is one. Every site is taken to cover 0.2 nm², to match the calculated one, to ignore its neighbours and to trap each molecule that strikes it while it's empty. Desorption follows from that by detailed balance. “At once” marks a constant over kT/h, about 10¹³ s⁻¹, where this theory fails and no spread is given. A reaction's rate is how fast an unreacted site is converted for good, if that were its only reaction. A product can fall back until its by-product leaves, or until a further step uses it up, which is assumed to take a second. Only the time that a site spends unreacted is counted, so a rate can exceed that step's. The rate includes the wait for a molecule, so it can't exceed the collisions, and methods that all reach that limit may still differ on the barrier. Tunnelling, other conformers and a weakly bound molecule's free gliding are left out, so the spread isn't the whole error. These are single steps on an ideal face, and not rates of growth.", "celsius": [150, 250, 350, 450], "gas_pressure_Pa": 10, "log10_collisions_with_a_site_per_second": [4.2, 4.1, 4.1, 4.1], "the_whole_molecule": {"vibrations": "calculated", "entropy_of_adsorption_J_per_mol_K_at_250_C_and_1_bar": -200, "desorption": {"log10_prefactor_per_second_at_250_C": 18.4, "arrhenius_activation_energy_eV_at_250_C": {"r²SCAN+rVV10": 0.98, "rev-vdW-DF2": 0.76, "optB88-vdW": 1.08, "HSE06-D3(BJ)": 1.14, "ωB97M-V": 0.98}, "log10_rate_constant_per_second": {"r²SCAN+rVV10": [6.6, 8.9, 10.4, 11.5], "rev-vdW-DF2": [9.2, 11.0, 12.2, 13.0], "optB88-vdW": [5.5, 8.0, 9.6, 10.8], "HSE06-D3(BJ)": [4.8, 7.4, 9.2, 10.4], "ωB97M-V": [6.7, 8.9, 10.4, 11.5], "spread": [4.4, 3.6, 3.0, 2.6]}}, "log10_share_of_sites_taken_if_it_did_not_react": {"r²SCAN+rVV10": [-2.4, -4.7, -6.3, -7.4], "rev-vdW-DF2": [-5.1, -6.9, -8.1, -8.9], "optB88-vdW": [-1.3, -3.9, -5.5, -6.7], "HSE06-D3(BJ)": [-0.7, -3.3, -5.1, -6.3], "ωB97M-V": [-2.5, -4.8, -6.3, -7.4], "spread": [4.4, 3.6, 3.0, 2.6]}}, "reactions": [{"equation": "O–H* + Mo(cht)(CO)₃ → O–Mo(CO)₃(cht·H)*", "note": "By r²SCAN+rVV10 at 150 °C its product mostly falls back, so its rate rests on the assumed further step, and would be higher if that is quicker.", "vibrations": "calculated", "over_its_transition_state_from_the_bound_molecule": {"log10_prefactor_per_second_at_250_C": 11.8, "arrhenius_activation_energy_eV_at_250_C": {"r²SCAN+rVV10": 0.61, "rev-vdW-DF2": 0.6, "optB88-vdW": 0.64, "HSE06-D3(BJ)": 0.86, "ωB97M-V": 1.0}, "log10_rate_constant_per_second": {"r²SCAN+rVV10": [4.5, 5.9, 6.9, 7.5], "rev-vdW-DF2": [4.7, 6.1, 7.0, 7.6], "optB88-vdW": [4.1, 5.6, 6.6, 7.3], "HSE06-D3(BJ)": [1.5, 3.5, 4.8, 5.8], "ωB97M-V": [-0.1, 2.2, 3.7, 4.8], "spread": [4.8, 3.9, 3.3, 2.8]}}, "log10_reverse_rate_constant_per_second": {"r²SCAN+rVV10": [6.8, 7.9, 8.7, 9.2], "rev-vdW-DF2": [7.0, 8.1, 8.8, 9.3], "optB88-vdW": [6.4, 7.6, 8.4, 9.0], "HSE06-D3(BJ)": [5.4, 6.8, 7.7, 8.4], "ωB97M-V": [1.7, 3.8, 5.2, 6.2], "spread": [5.3, 4.3, 3.6, 3.1]}, "log10_rate_of_first_reaching_its_product_per_site_per_second": {"r²SCAN+rVV10": [2.1, 1.2, 0.6, 0.2], "rev-vdW-DF2": [-0.3, -0.8, -1.1, -1.3], "optB88-vdW": [2.8, 1.7, 1.1, 0.6], "HSE06-D3(BJ)": [0.8, 0.2, -0.3, -0.6], "ωB97M-V": [-2.6, -2.6, -2.6, -2.6], "spread": [5.4, 4.3, 3.7, 3.2]}, "log10_rate_per_site_per_second_if_it_were_the_only_reaction": {"r²SCAN+rVV10": [-4.7, -6.7, -8.1, -9.1], "rev-vdW-DF2": [-7.3, -8.9, -9.9, -10.6], "optB88-vdW": [-3.6, -5.8, -7.4, -8.4], "HSE06-D3(BJ)": [-4.6, -6.6, -8.0, -9.0], "ωB97M-V": [-4.3, -6.4, -7.8, -8.8], "spread": [3.7, 3.1, 2.5, 2.2]}}, {"equation": "Mo(cht)(CO)₃ → Mo(cht)(CO)₂* + CO", "vibrations": "calculated and estimated", "over_its_transition_state_from_the_bound_molecule": {"log10_prefactor_per_second_at_250_C": 12.7, "arrhenius_activation_energy_eV_at_250_C": {"r²SCAN+rVV10": 1.58, "rev-vdW-DF2": 1.6, "optB88-vdW": 1.64, "HSE06-D3(BJ)": 1.71}, "log10_rate_constant_per_second": {"r²SCAN+rVV10": [-6.1, -2.5, 0.0, 1.7], "rev-vdW-DF2": [-6.4, -2.7, -0.2, 1.5], "optB88-vdW": [-6.8, -3.1, -0.5, 1.3], "HSE06-D3(BJ)": [-7.6, -3.8, -1.1, 0.8], "spread": [1.5, 1.3, 1.1, 0.9]}}, "log10_reverse_rate_constant_per_second": {"r²SCAN+rVV10": [7.4, 8.4, 9.2, 9.7], "rev-vdW-DF2": [7.6, 8.7, 9.4, 9.9], "optB88-vdW": [7.5, 8.5, 9.3, 9.8], "HSE06-D3(BJ)": [6.3, 7.6, 8.5, 9.2], "spread": [1.3, 1.1, 0.9, 0.7]}, "desorption_of_its_by_product": "at once", "log10_chance_that_a_colliding_molecule_reacts_before_it_leaves": {"r²SCAN+rVV10": [-12.7, -11.4, -10.4, -9.7], "rev-vdW-DF2": [-15.6, -13.7, -12.4, -11.4], "optB88-vdW": [-12.3, -11.0, -10.2, -9.5], "HSE06-D3(BJ)": [-12.5, -11.2, -10.3, -9.6], "spread": [3.3, 2.7, 2.2, 1.9]}, "log10_rate_per_site_per_second_if_it_were_the_only_reaction": {"r²SCAN+rVV10": [-8.5, -7.2, -6.3, -5.7], "rev-vdW-DF2": [-11.4, -9.6, -8.3, -7.4], "optB88-vdW": [-8.1, -6.9, -6.1, -5.4], "HSE06-D3(BJ)": [-8.4, -7.0, -6.2, -5.5], "spread": [3.3, 2.7, 2.2, 2.0]}}]}, "notes_on_the_results": {"doubts": ["This is one patch of 1.5 nm² of one glass, whose sites differ from each other and from other patches'. It has a hollow about 5 Å deep. In r²SCAN+rVV10 its three water molecules gain 1.35, 1.05 and 0.44 eV in turn, so the last is too weakly bound to stay even in moist air, and the second would probably desorb in a hot, dry reactor."]}, "run_times": ["placing of the adsorbate's starts, by geometry alone: 5 s on 4 vCPUs (Intel Xeon).", "relaxations with a learned potential, and not DFT, 2 runs (139 atoms): 3 to 66 s each on one shared H100.", "anneals by molecular dynamics, and relaxations with a learned potential, and not DFT, 4 runs (137 to 139 atoms): 20 to 63 s each on one shared H100.", "search for poses with the learned potential PET-MAD-S 1.6.0 and D3 (139 atoms): 1,703 s on 16 vCPUs (Intel Xeon).", "r²SCAN+rVV10 relaxation, with the learned potential PET-MAD choosing the steps, 13 runs (117 to 139 atoms): 49 to 605 s each on 16 vCPUs (AMD EPYC, Intel Xeon).", "r²SCAN+rVV10 single point, with a search for lower electronic states, 18 runs (117 to 139 atoms): 85 to 2,372 s each on 16 vCPUs (AMD EPYC, Intel Xeon).", "r²SCAN+rVV10 relaxation of a molecule in the DFT code, with the learned potential PET-MAD choosing the steps (22 atoms): 38 s on 16 vCPUs (AMD EPYC).", "r²SCAN+rVV10 single point of a molecule in the DFT code, with a search for lower electronic states (22 atoms): 77 s on 16 vCPUs (AMD EPYC).", "search for the step's paths with the learned potential PET-MAD and D3(BJ), 2 runs (139 atoms): 3,767 to 4,332 s each on 32 vCPUs (AMD EPYC).", "first guesses at the step's saddles with the learned potential PET-MAD and D3(BJ), 2 runs (139 atoms): 435 to 465 s each on 16 vCPUs (Intel Xeon).", "searches for saddles and their ends with a learned potential, and not DFT, 6 runs (139 atoms): 21 to 411 s each on one shared H100.", "turning groups about their bonds, with no energies, 2 runs: 3 to 4 s each on 4 vCPUs (Intel Xeon).", "checks of the proposed structures with the learned potential PET-MAD and D3(BJ), 2 runs (139 atoms): 335 to 430 s each on 8 vCPUs (Intel Xeon).", "r²SCAN+rVV10 search for saddles and their ends in the DFT code, with the learned potential PET-MAD choosing the steps, 2 runs (139 atoms): 2,322 to 5,381 s each on 32 vCPUs (AMD EPYC, Intel Xeon).", "r²SCAN+rVV10 search for saddles and their ends in the DFT code, with the learned potential PET-MAD choosing the steps, 2 runs (139 atoms): 382 to 388 s each on one H100.", "rev-vdW-DF2 single point of a molecule in the DFT code, with a search for lower electronic states (22 atoms): 23 s on 16 vCPUs (AMD EPYC).", "optB88-vdW single point of a molecule in the DFT code, with a search for lower electronic states (22 atoms): 21 s on 16 vCPUs (AMD EPYC).", "HSE06-D3(BJ) single point of a molecule in the DFT code, with a search for lower electronic states (22 atoms): 9 s on one H200.", "rev-vdW-DF2 single point, with a search for lower electronic states, 2 runs (117 to 139 atoms): 51 to 60 s each on 16 vCPUs (AMD EPYC).", "optB88-vdW single point, with a search for lower electronic states, 2 runs (117 to 139 atoms): 52 to 76 s each on 16 vCPUs (AMD EPYC).", "HSE06-D3(BJ) single point, with a search for lower electronic states (117 atoms): 23 s on one H200.", "rev-vdW-DF2 single points on 3 structures in the DFT code, with a search for lower electronic states (139 atoms): 340 s on 16 vCPUs (AMD EPYC).", "optB88-vdW single points on 3 structures in the DFT code, with a search for lower electronic states (139 atoms): 236 s on 16 vCPUs (AMD EPYC).", "HSE06-D3(BJ) single points on 3 structures in the DFT code, with a search for lower electronic states (139 atoms): 84 s on one H100.", "r²SCAN+rVV10 relaxation of a molecule in the DFT code, with the learned potential PET-MAD choosing the steps (2 atoms): 18 s on 8 vCPUs (Intel Xeon).", "r²SCAN+rVV10 single point of a molecule in the DFT code, with a search for lower electronic states (2 atoms): 39 s on 8 vCPUs (Intel Xeon).", "rev-vdW-DF2 single point of a molecule in the DFT code, with a search for lower electronic states (2 atoms): 23 s on 8 vCPUs (Intel Xeon).", "optB88-vdW single point of a molecule in the DFT code, with a search for lower electronic states (2 atoms): 25 s on 8 vCPUs (Intel Xeon).", "HSE06-D3(BJ) single point of a molecule in the DFT code, with a search for lower electronic states (2 atoms): 23 s on 8 vCPUs (Intel Xeon).", "rev-vdW-DF2 single points on 4 structures in the DFT code, with a search for lower electronic states, 2 runs (139 atoms): 273 to 926 s each on 16 vCPUs (AMD EPYC, Intel Xeon).", "optB88-vdW single points on 4 structures in the DFT code, with a search for lower electronic states, 2 runs (139 atoms): 255 to 417 s each on 16 vCPUs (AMD EPYC, Intel Xeon).", "HSE06-D3(BJ) single points on 4 structures in the DFT code, with a search for lower electronic states, 2 runs (139 atoms): 2,186 to 2,218 s each on 16 vCPUs (AMD EPYC).", "r²SCAN+rVV10 search for saddles and their ends in the DFT code, with the learned potential PET-MAD choosing the steps, 3 runs (139 atoms): 2,565 to 6,360 s each on 16 vCPUs (AMD EPYC, Intel Xeon).", "ωB97M-V single point of a molecule in the DFT code, with a search for lower electronic states (22 atoms): 19 s on one H200.", "ωB97M-V single point, with a search for lower electronic states (117 atoms): 44 s on one H200.", "a run of the DFT code that needed more memory (139 atoms): 7,310 s on 16 vCPUs (AMD EPYC).", "ωB97M-V single points on 4 structures in the DFT code, with a search for lower electronic states (139 atoms): 10,313 s on 32 vCPUs (Intel Xeon).", "r²SCAN+rVV10 force constants by finite differences in the DFT code, 14 runs (22 to 139 atoms): 159 to 2,879 s each on 16 vCPUs (AMD EPYC, Intel Xeon).", "HSE06-D3(BJ) single point, with a search for lower electronic states (139 atoms): 1,429 s on 16 vCPUs (Intel Xeon).", "ωB97M-V single point, with a search for lower electronic states (139 atoms): 4,340 s on 16 vCPUs (Intel Xeon)."]}